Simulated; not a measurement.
{"formula": "Mg(H2SO4)2(HSO4)2", "space_group": "P2_1/c", "property": "electric field gradients and quadrupole couplings", "method": {"name": "r²SCAN+rVV10", "program": "dft", "known_error": "In our tests on 74 crystals, 83 quadrupole couplings of various elements lay typically 10% from the measured ones, and within 25% four times in five, though small ones can be far off."}, "notes": ["The gradients are for atoms at rest. Vzz is the tensor's principal value of largest size. A coupling is the size of eQVzz/h, for the isotope's tabulated quadrupole moment Q (Stone, IAEA, INDC(NDS)-0833, 2021). A site's number counts its element's sites in the structure's order.", "Our tests had no ²H. Where water or a CH₃, NH₃ or NH₄ group turns, a measured coupling is an average, and can be far smaller.", "The remaining notes are on the crystal's structure and ground state.", "The gap in r²SCAN+rVV10 is typically 20 to 30% too narrow, by our tests."], "caution": "Some of these results are doubtful; see the notes after them.", "values": {"sites": {"Mg": {"Vzz_1e21_V_per_m2": 0.46, "asymmetry": 0.8, "Vzz_axis": "at 79° to its shortest bond (to O)", "isotope": "25Mg", "quadrupole_coupling_size_MHz": 2.21, "highest_NQR_line_MHz": 0.605}, "H1": {"Vzz_1e21_V_per_m2": 2.31, "asymmetry": 0.16, "isotope": "2H", "quadrupole_coupling_size_MHz": 0.16, "highest_NQR_line_MHz": 0.126}, "H2": {"Vzz_1e21_V_per_m2": 2.74, "asymmetry": 0.15, "isotope": "2H", "quadrupole_coupling_size_MHz": 0.189, "highest_NQR_line_MHz": 0.149}, "H3": {"Vzz_1e21_V_per_m2": 2.28, "asymmetry": 0.15, "isotope": "2H", "quadrupole_coupling_size_MHz": 0.158, "highest_NQR_line_MHz": 0.124}, "S1": {"Vzz_1e21_V_per_m2": 4.22, "asymmetry": 0.9, "isotope": "33S", "quadrupole_coupling_size_MHz": 7.09, "highest_NQR_line_MHz": 3.99}, "S2": {"Vzz_1e21_V_per_m2": 3.27, "asymmetry": 0.34, "isotope": "33S", "quadrupole_coupling_size_MHz": 5.49, "highest_NQR_line_MHz": 2.79}, "O1": {"Vzz_1e21_V_per_m2": 13.3, "asymmetry": 0.1, "isotope": "17O", "quadrupole_coupling_size_MHz": 8.23, "highest_NQR_line_MHz": 2.47}, "O2": {"Vzz_1e21_V_per_m2": 15.1, "asymmetry": 0.71, "isotope": "17O", "quadrupole_coupling_size_MHz": 9.37, "highest_NQR_line_MHz": 2.6}, "O3": {"Vzz_1e21_V_per_m2": 12.9, "asymmetry": 0.12, "isotope": "17O", "quadrupole_coupling_size_MHz": 7.96, "highest_NQR_line_MHz": 2.38}, "O4": {"Vzz_1e21_V_per_m2": 13.6, "asymmetry": 0.14, "isotope": "17O", "quadrupole_coupling_size_MHz": 8.43, "highest_NQR_line_MHz": 2.52}, "O5": {"Vzz_1e21_V_per_m2": 14.9, "asymmetry": 0.88, "isotope": "17O", "quadrupole_coupling_size_MHz": 9.25, "highest_NQR_line_MHz": 2.49}, "O6": {"Vzz_1e21_V_per_m2": 13.4, "asymmetry": 0.02, "isotope": "17O", "quadrupole_coupling_size_MHz": 8.3, "highest_NQR_line_MHz": 2.49}, "O7": {"Vzz_1e21_V_per_m2": 14.8, "asymmetry": 0.75, "isotope": "17O", "quadrupole_coupling_size_MHz": 9.16, "highest_NQR_line_MHz": 2.52}, "O8": {"Vzz_1e21_V_per_m2": 13.9, "asymmetry": 0.31, "isotope": "17O", "quadrupole_coupling_size_MHz": 8.6, "highest_NQR_line_MHz": 2.53}}}, "structure": {"cell": {"a": 5.053, "b": 15.201, "c": 7.694, "beta": 104.6}, "sites": [["Mg", "2a", 0, 0, 0], ["H", "4e", 0.1728, 0.2316, 0.7984], ["H", "4e", 0.2797, 0.5246, 0.0901], ["H", "4e", 0.4403, 0.7384, 0.8597], ["S", "4e", 0.1345, 0.6664, 0.2486], ["S", "4e", 0.4195, 0.085, 0.7594], ["O", "4e", 0.0218, 0.1075, 0.1696], ["O", "4e", 0.0531, 0.2354, 0.3649], ["O", "4e", 0.2893, 0.6286, 0.1339], ["O", "4e", 0.2881, 0.0578, 0.8976], ["O", "4e", 0.2741, 0.0411, 0.5787], ["O", "4e", 0.2922, 0.5623, 0.6989], ["O", "4e", 0.3228, 0.7168, 0.4044], ["O", "4e", 0.3744, 0.1794, 0.7185]], "relaxed_in": "r²SCAN+rVV10", "starting_structure": "a calculated one from the Materials Project"}, "ground_state": {"method": "r²SCAN+rVV10", "program": "dft", "energy_above_hull_meV_per_atom": 0, "magnetic_order": "none"}, "notes_on_the_results": {"notes": ["Where the asymmetry is near 1, Vzz's sign and axis say little."]}, "run_times": {"this_property": ["r²SCAN+rVV10 single point with electric field gradients (54 atoms, 72 k-points): 22 s on 16 vCPUs (AMD EPYC)."]}}